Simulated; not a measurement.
{"formula": "Y2Pt4Ga3Si", "space_group": "P-4m2", "property": "plasma frequency and Fermi velocity", "method": {"name": "r²SCAN", "program": "The DFT code and BoltzTraP2 26.3.1", "known_error": "In our tests on 28 metals, its plasma frequencies missed the measured ones by 13% in the median and were mostly too high, most of all in the magnets Fe and FeSn, at 1.7 and 2.6 times the measured."}, "notes": ["BoltzTraP2 interpolated the bands from 288 irreducible k-points. The sums over the Fermi surface are at 300 K, without spin–orbit coupling. The plasma frequency is Drude's, unscreened. All electrons are taken to have one mean free path λ, which isn't calculated. Correlations that make electrons heavier are left out."], "values": {"plasma_frequency_eV": 3.91, "rms_fermi_velocity_1e5_m_per_s": 6.1, "resistivity_times_mean_free_path_1e-16_ohm_m2": 19.8, "lowest_plasma_frequency_eV": 2.07, "highest_plasma_frequency_eV": 4.57, "resistivity_times_mean_free_path_along_best_axis_1e-16_ohm_m2": 14.5, "resistivity_times_mean_free_path_along_worst_axis_1e-16_ohm_m2": 75.0}, "structure": {"cell": {"a": 4.144, "c": 10.465}, "sites": [["Y", "2g", 0, 0.5, 0.2584], ["Pt", "1a", 0, 0, 0], ["Pt", "1b", 0.5, 0.5, 0], ["Pt", "2g", 0, 0.5, 0.6286], ["Ga", "1c", 0.5, 0.5, 0.5], ["Ga", "2g", 0, 0.5, 0.8625], ["Si", "1d", 0, 0, 0.5]], "relaxed_in": "r²SCAN", "starting_structure": "a calculated one from the Alexandria database"}, "ground_state": {"method": "r²SCAN", "program": "dft", "energy_above_hull_meV_per_atom": 33, "magnetic_order": "none"}, "notes_on_the_results": {"notes": ["The plasma frequency is 4.57 eV in the ab plane and 2.07 along c, with a root mean square of 3.91. On their own k-mesh, these sums have 0.28 states per eV and atom at the Fermi level.", "The resistivity times λ is 14.5 × 10⁻¹⁶ Ω m² in the ab plane and 75.0 along c, with a harmonic mean of 19.8."]}, "run_times": {"this_property": ["r²SCAN single point with band energies (10 atoms, 256 k-points, bands at 50 k-points): 21 s on 4 vCPUs (AMD EPYC).", "r²SCAN single point with band energies, 4 runs (10 atoms, 256 k-points): from 11 s (bands at 126 k-points) to 27 s (bands at 320 k-points) on 16 vCPUs (AMD EPYC), summing to 78 s.", "BoltzTraP2, band interpolation and Boltzmann transport, 3 runs (10 atoms, 7 bands): from 4 s (50 irreducible k-points) to 5 s (288 irreducible k-points) on 4 vCPUs (AMD EPYC), summing to 14 s.", "Together these used 23 vCPU-minutes."]}}